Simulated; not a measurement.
{"material": "P-6m2 WN(0001) on Fd-3m ScNi₂(111)", "family": "joints between two conductors", "design": {"substrate": "ScNi2", "film": "WN", "fit": 1}, "method": "One abrupt interface between two stoichiometric slabs in vacuum, at 0 K, with the film strained to the substrate. Indices are on the axes of each space group's standard setting. Each crystal was relaxed beforehand in r²SCAN+rVV10 in VASP. The learned potential PET-MAD ranked its faces and endings, and with D3 chose the arrangement, and but for magnetic metals and some other magnets set the film's thinning and inner displacements and each slab's far face, which DFT holds as they are. r²SCAN+rVV10 in our DFT code (PAW, 480 eV, dipole correction) relaxed up to 6 Å on each side of the interface, and the same atoms of each slab alone, for up to three pairs of endings. The values are those of the pair with the highest work of separation less the cost of its two cuts, which is the potential's less what the bare slabs gain in DFT.", "check_against_measurements": {"summary": "The works were compared with published values for 30 pairs. The 6 pairs of solid elements, whose values rest on estimated surface energies, were 0.27 J/m² off (root mean square), but the 24 of a metal on a carbide, nitride or boride, mostly measured as liquid drops and then raised by 28% (the median by which the solid metals' calculated surface energies exceed their liquids' measured surface tensions), were 1.3 J/m² too high on average, and their differences hardly beat predicting none (1.15 against 1.26 J/m²). The work functions of 41 faces, nearly all of elements, were 0.31 eV off, and 0.11 eV too low on average. Works between other compounds, and the distance, are unchecked. About a fifth of the library was added after this comparison: most of its magnets, ordered alloys and semimetals, every crystal of over 24 atoms, and those with Pr, Nd or a noble gas.", "properties": {"work of separation": {"bar": "missed, with an error in a change of 1.18 J/m², against a bar of 0.45 and 1.44 for predicting no change", "least_change_taken_as_resolved": "1.45 J/m²"}, "contact potential": {"bar": "missed, with an error in a change of 0.41 eV, against a bar of 0.30 and 0.82 for predicting no change", "least_change_taken_as_resolved": "0.45 eV"}}}, "warnings": ["Nothing tests how far the two crystals would react in time, or whether this interface could be grown. Other faces, endings or oxygen contents can give very different values."], "substrate": {"formula": "ScNi2", "space_group": "Fd-3m", "lattice_lengths_A": [6.838, 6.838, 6.838], "face": "(111)", "cells_in_the_ending": 1, "outer_planes_before_relaxing": "Ni₃, Sc at 1.5 Å, Ni at 2.0 Å, Sc at 2.5 Å", "on_the_relaxed_bare_face": "each element's outermost atom lies at a depth of 0.0 Å for Ni and 1.1 Å for Sc", "bare_work_function_eV": 4.78}, "film": {"formula": "WN", "space_group": "P-6m2", "lattice_lengths_A": [2.845, 2.845, 2.888], "face": "(0001)", "cells_in_the_ending": 1, "outer_planes_before_relaxing": "W, N at 1.4 Å, W at 2.9 Å", "on_the_relaxed_bare_face": "each element's outermost atom lies at a depth of 0.0 Å for W and 1.5 Å for N", "note": "The lattice lengths are the unstrained crystal's, and the bare levels the strained film's.", "bare_work_function_eV": 5.38}, "fit": "3 cells of WN(0001) on 1 of ScNi₂(111), with [1-100] along [10-1], in 20.2 Å² and 42 atoms; the film is strained by −1.9% and −1.9% in the plane and +1.5% along its normal", "values": {"work_of_separation_J_per_m2": 5.9, "shortest_distance_across_A": 2.53, "contact_potential_eV": 0.6}, "standard_errors": {}, "definitions": {"work_of_separation_J_per_m2": "The energy to part the interface into two relaxed slabs, with the film still strained.", "shortest_distance_across_A": "The shortest distance between an atom of the substrate and one of the film.", "contact_potential_eV": "The film's work function less the substrate's, on the bare faces that join."}, "search": ["the learned potential PET-MAD, with D3's dispersion, relaxed 48 placings of 6 pairs of endings, and has a work of separation of 6.05 J/m² for this one", "ScNi₂ ends, before relaxing and in one cell of its face, in Ni₃, Sc at 1.5 Å, Ni at 2.0 Å, Sc at 2.5 Å", "WN ends, before relaxing and in one cell of its face, in W, N at 1.4 Å, W at 2.9 Å"], "other_endings": ["in the same DFT with ScNi₂ ending in Sc, Ni at 0.5 Å, Sc at 1.0 Å, Ni₃ at 2.5 Å and WN ending in N, W at 1.4 Å, N at 2.9 Å, which ranks 0.44 J/m² behind: contact potential +3.49 eV and work of separation 5.45 J/m², with a bare work function of 3.78 eV for ScNi₂, a bare work function of 7.26 eV for WN and N–Ni nearest across (its joined cell's furthest atom, of Sc, moved 0.48 Å)", "in the same DFT with ScNi₂ ending in Sc, Ni at 0.5 Å, Sc at 1.0 Å, Ni₃ at 2.5 Å, which ranks 0.87 J/m² behind: contact potential +1.60 eV and work of separation 5.00 J/m², with a bare work function of 3.78 eV for ScNi₂ and W–Ni nearest across (its joined cell's furthest atom, of Sc, moved 0.39 Å)"], "bonding": "shortest distance across 2.53 Å (W–Ni, the film's atom first); contacts within 1.17 times their covalent radii and 0.7 Å of both atoms' shortest: W–Ni 59.3 per nm² at 2.53–3.03 Å, W–Sc 4.9 per nm² at 3.01 Å", "structure": {"cell_A": [[4.835, 0.0, 0.0], [-2.418, 4.187, 0.0], [0.0, 0.0, 35.84]], "symbols": "Sc Ni Sc Ni Ni Ni Sc Ni Sc Ni Ni Ni Sc Ni Sc Ni Ni Ni N W N W N W N W N W N W N W N W N W N W N W N W", "substrate_atoms": 18, "positions_from_the_learned_potential_A": [[2.42, 4.18, 6.8], [0.0, 2.79, 7.29], [2.42, 1.39, 7.86], [-1.21, 3.49, 9.23], [1.21, 3.49, 9.23], [0.0, 1.39, 9.23], [2.42, 1.4, 10.78], [4.83, 0.0, 11.21], [0.0, 2.79, 11.72], [3.63, 0.69, 13.17], [1.2, 0.7, 13.17], [2.43, 2.8, 13.17], [0.0, 2.79, 14.67], [2.42, 1.4, 15.1], [0.0, 0.01, 15.88], [1.23, 2.13, 17.12], [-1.18, 2.06, 17.12], [2.38, 0.0, 17.12], [1.62, 0.01, 29.04], [2.42, 1.4, 27.89], [1.62, 0.01, 26.36], [2.42, 1.4, 24.97], [1.62, 0.01, 23.52], [2.43, 1.4, 22.07], [1.6, 0.01, 20.67], [2.43, 1.4, 19.23], [-0.8, 1.4, 29.04], [0.0, 2.8, 27.89], [-0.8, 1.4, 26.36], [0.0, 2.8, 24.97], [-0.8, 1.41, 23.52], [0.01, 2.8, 22.07], [-0.79, 1.39, 20.67], [0.01, 2.8, 19.22], [1.62, 2.8, 29.04], [0.0, 0.01, 27.89], [1.62, 2.8, 26.36], [0.0, 0.01, 24.97], [1.62, 2.79, 23.52], [0.01, 0.01, 22.03], [1.63, 2.81, 20.67], [0.01, 0.0, 18.89]], "relaxed_positions_A": [[2.42, 4.18, 6.8], [0.0, 2.79, 7.29], [2.42, 1.39, 7.86], [-1.21, 3.49, 9.23], [1.21, 3.49, 9.23], [0.0, 1.39, 9.23], [2.42, 1.4, 10.78], [4.83, 0.0, 11.21], [0.0, 2.79, 11.72], [3.63, 0.7, 13.18], [1.21, 0.7, 13.18], [2.42, 2.8, 13.18], [0.01, 2.79, 14.67], [2.42, 1.4, 15.12], [0.01, 0.0, 15.88], [1.22, 2.12, 17.12], [-1.19, 2.07, 17.12], [2.39, 0.0, 17.12], [1.61, 0.0, 29.07], [2.42, 1.4, 27.91], [1.61, 0.0, 26.39], [2.42, 1.4, 24.99], [1.62, -0.0, 23.54], [2.42, 1.39, 22.09], [1.59, 0.01, 20.68], [2.42, 1.4, 19.23], [-0.81, 1.4, 29.07], [0.0, 2.79, 27.91], [-0.81, 1.4, 26.39], [0.0, 2.79, 24.99], [-0.81, 1.4, 23.54], [-0.0, 2.79, 22.08], [-0.79, 1.37, 20.68], [0.0, 2.8, 19.23], [1.61, 2.8, 29.07], [0.0, 0.0, 27.91], [1.61, 2.79, 26.39], [0.0, 0.0, 24.99], [1.6, 2.78, 23.54], [-0.0, -0.01, 22.06], [1.63, 2.81, 20.69], [0.0, 0.01, 18.89]], "largest_force_eV_per_A": 0.047}, "run_times": ["structure search with the learned potential PET-MAD and D3 (42 atoms): 146 s on 16 vCPUs (AMD EPYC).", "r²SCAN+rVV10 relaxation of a slab in our DFT code, 7 runs (18 to 42 atoms): 28 to 130 s each on 16 vCPUs (AMD EPYC, Intel Xeon).", "r²SCAN+rVV10 single point of a slab in our DFT code, 7 runs (18 to 42 atoms): 21 to 134 s each on 16 vCPUs (AMD EPYC, Intel Xeon)."]}